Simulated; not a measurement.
{"formula": "LaPt3Al6", "space_group": "P2_1/m", "property": "plasma frequency and Fermi velocity", "method": {"name": "r²SCAN", "program": "The DFT code and BoltzTraP2 26.3.1", "known_error": "In our tests on 28 metals, its plasma frequencies missed the measured ones by 13% in the median and were mostly too high, most of all in the magnets Fe and FeSn, at 1.7 and 2.6 times the measured."}, "notes": ["BoltzTraP2 interpolated the bands from 3165 irreducible k-points. The sums over the Fermi surface are at 300 K, without spin–orbit coupling. The plasma frequency is Drude's, unscreened. All electrons are taken to have one mean free path λ, which isn't calculated. Correlations that make electrons heavier are left out."], "values": {"plasma_frequency_eV": 3.79, "rms_fermi_velocity_1e5_m_per_s": 5.33, "resistivity_times_mean_free_path_1e-16_ohm_m2": 19.6, "lowest_plasma_frequency_eV": 2.11, "highest_plasma_frequency_eV": 5.22, "resistivity_times_mean_free_path_along_best_axis_1e-16_ohm_m2": 10.3, "resistivity_times_mean_free_path_along_worst_axis_1e-16_ohm_m2": 52.3}, "structure": {"cell": {"a": 8.876, "b": 4.301, "c": 9.546, "beta": 91.94}, "sites": [["La", "2e", 0.0515, 0.25, 0.302], ["Pt", "2e", 0.179, 0.25, 0.8955], ["Pt", "2e", 0.3982, 0.25, 0.1584], ["Pt", "2e", 0.714, 0.25, 0.4793], ["Al", "2e", 0.2123, 0.25, 0.6315], ["Al", "2e", 0.4307, 0.25, 0.4248], ["Al", "2e", 0.4655, 0.25, 0.9102], ["Al", "2e", 0.6857, 0.25, 0.2074], ["Al", "2e", 0.6964, 0.25, 0.7385], ["Al", "2e", 0.8939, 0.25, 0.9682]], "relaxed_in": "r²SCAN", "starting_structure": "a calculated one from the Alexandria database"}, "ground_state": {"method": "r²SCAN", "program": "dft", "energy_above_hull_meV_per_atom": 79, "magnetic_order": "none"}, "notes_on_the_results": {"notes": ["The plasma frequency is 5.22 eV along b, 3.37 at 18° from [10−1] and 2.11 at 23° from [101], with a root mean square of 3.79. On their own k-mesh, these sums have 0.35 states per eV and atom at the Fermi level.", "The resistivity times λ is 10.3 × 10⁻¹⁶ Ω m² along b, 27.0 at 16° from [10−1] and 52.3 at 20° from [101], with a harmonic mean of 19.6."]}, "run_times": {"this_property": ["r²SCAN single point with band energies, 13 runs (20 atoms, 126 k-points): from 13 s (bands at 65 k-points) to 52 s (bands at 320 k-points) on 16 vCPUs, summing to 7.4 min.", "BoltzTraP2, band interpolation and Boltzmann transport, 4 runs (20 atoms, 9 bands): from 3 s (65 irreducible k-points) to 8 s (1,166 irreducible k-points) on 4 vCPUs (AMD EPYC), summing to 18 s.", "BoltzTraP2, band interpolation and Boltzmann transport (20 atoms, 9 bands, 3,165 irreducible k-points): 25 s on 32 vCPUs (Intel Xeon).", "Together these used 2.2 vCPU-hours."]}}